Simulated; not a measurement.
{"formula": "Na2ZrMo3O12", "space_group": "C2/c", "property": "electric field gradients and quadrupole couplings", "method": {"name": "r²SCAN", "program": "dft", "known_error": "In our tests on 74 crystals, 83 quadrupole couplings of various elements lay typically 10% from the measured ones, and within 25% four times in five, though small ones can be far off."}, "notes": ["The gradients are for atoms at rest. Vzz is the tensor's principal value of largest size. A coupling is the size of eQVzz/h, for the isotope's tabulated quadrupole moment Q (Stone, IAEA, INDC(NDS)-0833, 2021). A site's number counts its element's sites in the structure's order.", "The remaining notes are on the crystal's structure and ground state.", "A real form can lie above another if it is made at high pressure or temperature. DFT can also misrank two forms, as r²SCAN puts rutile above anatase, and hcp Co above bcc.", "In a wide-gap oxide of Ti, V, Nb, Ta, Mo or W, the gap in r²SCAN is typically 0 to 15% below the measured edge of absorption, by our tests."], "caution": "Some of these results are doubtful; see the notes after them.", "values": {"sites": {"Na": {"Vzz_1e21_V_per_m2": 0.56, "asymmetry": 0.35, "Vzz_axis": "at 84° to its shortest bond (to O)", "isotope": "23Na", "quadrupole_coupling_size_MHz": 1.4, "highest_NQR_line_MHz": 0.717}, "Zr": {"Vzz_1e21_V_per_m2": 3.52, "asymmetry": 0.17, "isotope": "91Zr", "quadrupole_coupling_size_MHz": 15.0, "highest_NQR_line_MHz": 4.47}, "Mo1": {"Vzz_1e21_V_per_m2": 4.74, "asymmetry": 0.58, "isotope": "95Mo", "quadrupole_coupling_size_MHz": 2.52, "highest_NQR_line_MHz": 0.715}, "Mo2": {"Vzz_1e21_V_per_m2": 9.33, "asymmetry": 0.94, "isotope": "95Mo", "quadrupole_coupling_size_MHz": 4.96, "highest_NQR_line_MHz": 1.33}, "O1": {"Vzz_1e21_V_per_m2": 4.31, "asymmetry": 0.51, "isotope": "17O", "quadrupole_coupling_size_MHz": 2.67, "highest_NQR_line_MHz": 0.764}, "O2": {"Vzz_1e21_V_per_m2": 3.8, "asymmetry": 0.74, "isotope": "17O", "quadrupole_coupling_size_MHz": 2.35, "highest_NQR_line_MHz": 0.649}, "O3": {"Vzz_1e21_V_per_m2": -1.94, "asymmetry": 0.73, "isotope": "17O", "quadrupole_coupling_size_MHz": 1.2, "highest_NQR_line_MHz": 0.332}, "O4": {"Vzz_1e21_V_per_m2": -2.79, "asymmetry": 0.99, "isotope": "17O", "quadrupole_coupling_size_MHz": 1.73, "highest_NQR_line_MHz": 0.458}, "O5": {"Vzz_1e21_V_per_m2": -2.08, "asymmetry": 0.17, "isotope": "17O", "quadrupole_coupling_size_MHz": 1.28, "highest_NQR_line_MHz": 0.383}, "O6": {"Vzz_1e21_V_per_m2": 3.05, "asymmetry": 0.3, "isotope": "17O", "quadrupole_coupling_size_MHz": 1.89, "highest_NQR_line_MHz": 0.557}}}, "structure": {"cell": {"a": 16.334, "b": 11.291, "c": 5.014, "beta": 103.75}, "sites": [["Na", "8f", 0.1625, 0.12, 0.4069], ["Zr", "4e", 0, 0.3742, 0.25], ["Mo", "4e", 0, 0.8562, 0.25], ["Mo", "8f", 0.1633, 0.3933, 0.8946], ["O", "8f", 0.0492, 0.23, 0.5222], ["O", "8f", 0.0731, 0.4619, 0.624], ["O", "8f", 0.0785, 0.0561, 0.9462], ["O", "8f", 0.103, 0.3092, 0.0869], ["O", "8f", 0.2184, 0.2958, 0.7441], ["O", "8f", 0.2323, 0.4705, 0.1628]], "relaxed_in": "r²SCAN", "starting_structure": "a measured one from the Crystallography Open Database"}, "ground_state": {"method": "r²SCAN", "program": "dft", "energy_above_hull_meV_per_atom": 7, "magnetic_order": "none"}, "notes_on_the_results": {"notes": ["Where the asymmetry is near 1, Vzz's sign and axis say little.", "The remaining notes are on the crystal's structure and ground state.", "The crystal lies 7 meV per atom above another structure of this formula, one built by analogy with a form of Na₂ThMo₃O₁₂, in space group C2/c too but with its atoms arranged differently."]}, "run_times": {"this_property": ["r²SCAN single point with electric field gradients (36 atoms, 96 k-points): 23 s on 16 vCPUs (AMD EPYC)."]}}